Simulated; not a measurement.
{"formula": "Zr4Mo3", "space_group": "P6/mmm", "property": "orbital make-up of the electronic states", "method": {"name": "r²SCAN, with Löwdin's projections of the states", "program": "our DFT code", "known_error": "In our tests on 61 crystals, our DFT code and VASP agreed within 0.05 eV on a centre and 1 point on a share nine times in ten, but another choice of orbitals often changes a share by 10 to 60% of itself, and typically moves a centre by 0.1 eV, or by 0.3 for an early metal's d and 0.7 for a metal's p."}, "notes": ["Our DFT code projects the states on free atoms' orbitals, made orthogonal by Löwdin's method, and our own script averages over energy, so counts and shares are approximate.", "A shell's centre is the mean energy of the middle 80% of its filled states, over all its element's atoms, and its marks are the means around their 10% and 90% points. Its count includes its share of the bonds, so a formally empty shell has one too.", "Energies are from the Fermi level, and states are counted down to −17 eV. A shell may have gaps between its marks, so its centre is a mean and needn't be a level. Weight in a distant band can pull a mark far out, and the centre too.", "Densities of states are of both spins, and are converged to about 5%, except beside narrow peaks and in dips. Those at the Fermi level are averaged over about 0.1 eV, so beside a steep edge they take in its tail.", "The rest of the states lies in shells that aren't named, such as most elements' outer s, or in no orbital, as between the atoms. Most metals' empty p shells aren't projected on, so their neighbours' counts and shares take in part of that weight."], "structure": {"cell": {"a": 5.23, "c": 5.79}, "sites": [["Zr", "2c", "1/3", "2/3", 0], ["Zr", "2e", 0, 0, 0.2371], ["Mo", "3g", 0.5, 0, 0.5]], "relaxed_in": "r²SCAN", "starting_structure": "a calculated one from the Alexandria database"}, "values": {"filled_shells": {"Zr 4d": {"electrons_per_atom": 3.0, "centre_eV": -1.4, "lower_mark_eV": -3.2, "upper_mark_eV": -0.3}, "Mo 4d": {"electrons_per_atom": 5.3, "centre_eV": -2.01, "lower_mark_eV": -3.5, "upper_mark_eV": -0.5}}, "states_at_the_fermi_level_per_eV_per_atom": 0.98, "mean_states_per_eV_per_atom_in_ranges_from_the_fermi_level": {"−1.5 to 0 eV": 1.42, "−0.3 to 0 eV": 1.1, "0 to 0.3 eV": 0.86, "0 to 1.5 eV": 0.79}, "shares_at_the_fermi_level_percent": {"Zr 4d": 51, "Mo 4d": 33, "the rest": 17}, "states_at_the_fermi_level_per_eV_per_atom_of_its_element": {"Zr 4d": 0.87, "Mo 4d": 0.74}}, "ground_state": {"method": "r²SCAN", "program": "our DFT code", "energy_above_hull_meV_per_atom": 43, "magnetic_order": "none"}, "notes_on_the_results": {"notes": ["Within 1.5 eV of the Fermi level the density of states, per eV and atom and averaged over about 0.1 eV, is highest (1.90) at −1.30 eV. It stays above half of that from −1.83 to +0.03 eV, which reaches beyond those 1.5 eV. Within 1.5 eV of the Fermi level it is lowest (0.50) at +0.65 eV."]}, "run_times": {"this_property": ["Our DFT code, r²SCAN single point with density of states (7 atoms, 384 k-points, 2,700-point k-mesh for the density of states): 33 s on 4 vCPUs (AMD EPYC)."]}}